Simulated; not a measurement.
{"formula": "Y3C4", "space_group": "P4/mnc", "property": "core-level shift in X-ray photoemission", "of": {"line": "Y 3d", "reference": "yttrium, in space group 194"}, "method": {"name": "r²SCAN without spin–orbit coupling, with a core electron lifted to the Fermi level on one atom in a supercell of 70 atoms, and the valence electrons relaxed (ΔSCF). Our own script subtracts the reference crystal's result", "program": "VASP 6.6.1", "known_error": "In our tests on 43 lines of metals it missed the measured shifts by 0.3 eV on average, and Pd's and Pt's in intermetallics were about 0.6 too high."}, "notes": ["The sites of Y are numbered as the structure lists them, and a value without a site is the mean over its atoms.", "A positive shift is a higher binding energy than the reference's. The initial-state part is from the level's depth in the ground state, and the screening part is positive where the hole is screened less well than in the reference. Satellites, vibrations and surfaces are left out.", "The level's depth is from the crystal's own cell, and the screening part from two runs of the supercell with the same settings, with the hole and without. There the hole's atom is a species of its own, and the others may have softer PAW files.", "The reference was calculated at its measured structure."], "values": {"binding_energy_from_the_fermi_level_eV": 155.51, "binding_energy_shift_eV": -0.29, "initial_state_part_eV": -0.97, "screening_part_eV": 0.68, "binding_energy_from_the_fermi_level_by_site_eV": {"Y1": 154.73, "Y2": 155.75, "Y3": 155.46, "Y4": 155.57}, "binding_energy_shift_by_site_eV": {"Y1": -1.07, "Y2": -0.05, "Y3": -0.34, "Y4": -0.23}, "initial_state_part_by_site_eV": {"Y1": -2.02, "Y2": -0.72, "Y3": -0.98, "Y4": -0.89}, "screening_part_by_site_eV": {"Y1": 0.95, "Y2": 0.67, "Y3": 0.64, "Y4": 0.66}, "counted_from": "the Fermi level", "reference_counted_from": "the Fermi level"}, "structure": {"cell": {"a": 8.118, "c": 16.002}, "sites": [["Y", "2a", 0, 0, 0], ["Y", "4e", 0, 0, 0.3127], ["Y", "8h", 0.202, 0.4044, 0], ["Y", "16i", 0.0998, 0.7118, 0.1466], ["C", "4e", 0, 0, 0.1573], ["C", "4e", 0, 0, 0.4595], ["C", "8g", 0.3503, 0.8503, 0.25], ["C", "8h", 0.1058, 0.6954, 0], ["C", "16i", 0.0982, 0.3063, 0.3264]], "relaxed_in": "r²SCAN", "starting_structure": "a calculated one from the Materials Project"}, "ground_state": {"method": "r²SCAN", "program": "our DFT code", "energy_above_hull_meV_per_atom": 0, "magnetic_order": "none"}, "run_times": {"this_property": ["VASP, r²SCAN ground state with its core levels, 2 runs: 54 s (2 atoms, 3,888 k-points) and 29 min (70 atoms, 100 k-points) on 16 vCPUs.", "VASP, r²SCAN ΔSCF core-level binding energy from a ground state and a core-hole run, 5 runs: from 7.0 min to 13 min (both of those: 70 atoms, 32 k-points) on 16 vCPUs (AMD EPYC), summing to 49 min.", "Together these used 21 vCPU-hours.", "Its runs, timed or not, include those on its reference."]}}